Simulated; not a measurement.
{"formula": "Sr2PdIn2", "space_group": "C2/m", "property": "optical response and colour of a metal", "method": {"name": "r²SCAN", "program": "dft", "known_error": "In our tests on 21 metals, its reflectance near 633 nm missed the measured one by 4 percentage points in the median, but by 19 to 28 in copper, TiN and AuAl₂, and in an earlier test by 38 in VN."}, "notes": ["The spectrum is that of independent particles, without local fields or spin–orbit coupling. The free electrons' damping isn't calculated, but taken as 0.1 eV. The transitions between bands are smeared by 0.1 eV, and their lifetimes, which would smooth peaks and dips, are left out.", "A reflectance is a flat surface's at normal incidence, and the colour is that of its mirror reflection in daylight. They and ε are means over polarisations. The film is free-standing and has that mean ε, and the sunlight is AM1.5G. The sphere is far smaller than the wavelength, and a value for a range is a mean over photon energy.", "The lowest plasmon is taken as the first energy at which ε₁ rises through zero with an ε₂ under 2, or under 5 if that zero is sharp. The strongest peak of energy loss can lie far higher. Over 8 eV ε₁ often grazes zero, so the plasmon can be many eV wide, and another zero could have counted. Its energy hasn't been tested against measurement."], "values": {"unscreened_plasma_energy_of_free_electrons_eV": 3.34, "least_unscreened_plasma_energy_over_polarisations_eV": 1.83, "polarisation_of_plasmon_and_onset": "in the direction in which the crystal conducts best", "lowest_plasmon_eV": 10.39, "interband_onset_eV": null, "reflectance_percent": {"450 nm": 52, "550 nm": 61, "633 nm": 63, "650 nm": 62}, "permittivity_at_633_nm": {"ε1": -7.8, "ε2": 14}, "interband_ε2": {"0.5 eV": 67, "0.75 eV": 41, "1 eV": 31, "1.25 eV": 21, "1.5 eV": 18, "2 eV": 13, "3 eV": 5.5, "5 eV": 3.3}, "plasmonic_quality_−ε1/ε2_at_633_nm": 0.58, "colour_CIELAB": {"L*": 82, "a*": 0, "b*": 8, "C*": 8}, "sunlight_absorbed_by_an_opaque_piece_percent": 37, "daylight_through_a_10_nm_film_percent": 38, "width_of_hyperbolic_range_eV": 0.0, "absorption_of_a_small_sphere_in_water_um2_per_um3": {"400 to 700 nm": 33, "700 to 1350 nm": 5.7}, "mean_interband_ε2_from_800_to_2500_nm": 33}, "structure": {"cell": {"a": 11.983, "b": 4.485, "c": 12.115, "beta": 113.84}, "sites": [["Sr", "4i", 0.0104, 0, 0.1646], ["Sr", "4i", 0.1918, 0, 0.6193], ["Pd", "4i", 0.3047, 0, 0.1741], ["In", "4i", 0.3138, 0, 0.9433], ["In", "4i", 0.4789, 0, 0.6163]], "relaxed_in": "r²SCAN", "starting_structure": "a calculated one from the Alexandria database"}, "ground_state": {"method": "r²SCAN", "program": "dft", "energy_above_hull_meV_per_atom": 31, "magnetic_order": "none"}, "notes_on_the_results": {"notes": ["The free electrons' plasma energy is 3.34 eV (4.7 along b, 2.8 nearly perpendicular to the ab plane and 1.8 at 5° from a). The plasmon is given for light polarised in the direction in which the crystal conducts best. That polarisation's ε₁ first rises through zero at 5.00 eV, but with an ε₂ of 2.8 that is too damped to count as a plasmon. With such a loss a zero counts only if its width is under a fifth of its energy, and this one's width is 4.97 eV. The lowest zero that is sharp, or has little loss, is the plasmon at 10.39 eV.", "For light polarised in the direction in which the crystal conducts best, the ε₂ of the transitions between bands is already over 1 at 0.3 eV, the lowest energy that is looked at, so no onset is given. A clear window, in which it stays under 1 just above the plasmon, is looked for only where the plasmon lies under 5 eV.", "At 633 nm, depending on the polarisation, the reflectance runs from 59 to 67%, a contrast of 8 points.", "The absorption of a small sphere of it in water has no strong, clear peak between 0.5 and 5 eV, but rises to 94 μm² per μm³ by 5 eV. The sphere's plasmon needs ε₁ near −3.5 and a small ε₂.", "From 0.3 eV, the lowest energy that is looked at, to 1.59 eV, ε₁ is negative for one polarisation and positive for another, and that is the widest of several such stretches. But to count as hyperbolic it has to be larger in size than ε₂ in both, and no such range is 0.05 eV wide. Within that stretch it comes nearest at 0.32 eV, where ε is −166 + 166i along b and 19 + 77i at 4° from a."]}, "run_times": {"this_property": ["r²SCAN single point with independent-particle optics (10 atoms, 240 k-points, 177 bands, k·p interpolation between the k-points): 76 s on 16 vCPUs (AMD EPYC)."]}}